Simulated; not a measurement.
{"formula": "La2AgCuO2Te2", "space_group": "P-4m2", "property": "Raman spectrum", "method": {"name": "harmonic modes at Γ, from force constants, Born charges and Raman tensors by perturbation theory in r²SCAN, with Placzek's formula for a powder's areas at 532 nm and 300 K, off resonance", "program": "The DFT code, with our own scripts for the modes, their symmetries and their areas", "known_error": "In our tests on 40 insulators, half of 110 measured Raman lines were met within 1.4%, and nine in ten within 7%; the line of largest area was the one that is measured strongest in 8 of 10 crystals (whose spectra we took from memory), and no efficiency was set against a measured one."}, "notes": ["Strongest means of largest area. Widths aren't calculated, and a narrow line may stand taller.", "Only a few kinds of bond are examined in naming a mode's motion, so it may also stretch others.", "Copper's filled 3d levels lie too high in r²SCAN, which often makes the gap far too narrow, so the electrons' response may be several times too large.", "Stability away from Γ wasn't calculated.", "The values leave out spin–orbit coupling.", "The remaining notes are on the crystal's structure and ground state.", "r²SCAN puts Cu's and Ag's filled d levels too high, so such a compound's gap is typically 0.6 to 1.1 eV too narrow, and can close.", "With spin–orbit coupling a gap in r²SCAN is usually too narrow, so it needn't be nearer the real one than the gap without."], "caution": "Some of these results are doubtful; see the notes after them.", "structure": {"cell": {"a": 4.21, "c": 9.703}, "sites": [["Ag", "1a", 0, 0, 0], ["La", "2g", 0, 0.5, 0.3793], ["Cu", "1b", 0.5, 0.5, 0], ["O", "1c", 0.5, 0.5, 0.5], ["O", "1d", 0, 0, 0.5], ["Te", "2g", 0, 0.5, 0.8127]], "relaxed_in": "r²SCAN", "starting_structure": "a calculated one from the Open Quantum Materials Database"}, "values": {"lines_allowed_by_symmetry": 14, "strongest_line_cm-1": 66, "strongest_line_percent_of_area": 30, "strongest_line_efficiency_1e-9_per_cm_per_sr": 740, "total_efficiency_1e-9_per_cm_per_sr": 2500, "lines": [{"frequency_cm-1": 38, "symmetry": "E", "area_percent_of_strongest": null, "kinetic_energy_and_motion": "Ag 49%, Te 37%"}, {"frequency_cm-1": 56, "symmetry": "E", "area_percent_of_strongest": 87, "kinetic_energy_and_motion": "Cu 66%, La 22%"}, {"frequency_cm-1": 66, "symmetry": "B2", "area_percent_of_strongest": 100, "kinetic_energy_and_motion": "Cu 81%"}, {"frequency_cm-1": 76, "symmetry": "B2", "area_percent_of_strongest": 5, "kinetic_energy_and_motion": "La 54%, Te 18%, Ag 18%"}, {"frequency_cm-1": 81, "symmetry": "E", "area_percent_of_strongest": 3, "kinetic_energy_and_motion": "Te 51%, Cu 24%, La 21%"}, {"frequency_cm-1": 117, "symmetry": "E", "area_percent_of_strongest": "<1", "kinetic_energy_and_motion": "La 76%"}, {"frequency_cm-1": 131, "symmetry": "A1", "area_percent_of_strongest": 36, "kinetic_energy_and_motion": "Te 94%"}, {"frequency_cm-1": 132, "symmetry": "E", "area_percent_of_strongest": 2, "kinetic_energy_and_motion": "Te 54%, La 23%, Ag 22%"}, {"frequency_cm-1": 135, "symmetry": "B2", "area_percent_of_strongest": 1, "kinetic_energy_and_motion": "Ag 53%, Te 42%"}, {"frequency_cm-1": 178, "symmetry": "A1", "area_percent_of_strongest": "<1", "kinetic_energy_and_motion": "La 94%"}, {"frequency_cm-1": 273, "symmetry": "E", "area_percent_of_strongest": "<1", "kinetic_energy_and_motion": "O 91%; stretches La–O"}, {"frequency_cm-1": 294, "symmetry": "B2", "area_percent_of_strongest": 53, "kinetic_energy_and_motion": "O 100%; stretches La–O"}, {"frequency_cm-1": 390, "symmetry": "E", "area_percent_of_strongest": 46, "kinetic_energy_and_motion": "O 100%; stretches La–O"}, {"frequency_cm-1": 407, "symmetry": "B2", "area_percent_of_strongest": "<1", "kinetic_energy_and_motion": "O 92%; stretches La–O"}], "optical_modes_by_where_symmetry_allows_them": {"Raman": "2A1", "Raman and infrared": "5B2 + 7E"}, "mean_electronic_permittivity": 7.68}, "ground_state": {"method": "r²SCAN", "program": "dft", "energy_above_hull_meV_per_atom": 29, "magnetic_order": "none"}, "notes_on_the_results": {"notes": ["Its lines under 50 cm⁻¹ aren't counted among the strongest, in the shares or in the efficiencies. They lie close to the laser's own line, and their areas go nearly as the inverse square of an unsure frequency. As calculated, and in percent of the strongest line above 50 cm⁻¹, the area is 237 at 38 cm⁻¹.", "The line at 56 cm⁻¹ is 87% as strong as the strongest, so a small error could make them change places.", "In the vibration at 66 cm⁻¹, with the largest move of an atom taken as 0.1 Å, the first-order changes of length include −0.07 to +0.07 Å for Cu–Te (2.78 Å long).", "For the three strongest lines above 50 cm⁻¹, the sites with at least 15% of the kinetic energy are: Cu (81%) in the B2 line at 66 cm⁻¹; Cu (66%) and La (22%) in the E line at 56 cm⁻¹; O2 (50%) and O1 (50%) in the B2 line at 294 cm⁻¹. An element's sites are numbered in the structure's order.", "With a least direct gap of only 1.94 eV in r²SCAN, the Raman strengths are rough, and in our test a gap of 1.2 eV gave ZnO the wrong strongest line. They grow fast as a gap narrows, so any error in the gap shows in them, and a laser of 2.33 eV that is near the real gap, or above it, gives other strengths, by resonance.", "Polar modes are given at their transverse frequencies, with only the Raman area that is scattered within about 15 cm⁻¹ of those. Their longitudinal and oblique waves scatter at other frequencies, up to 504 cm⁻¹, and are left out of the lines, the total and the shares."]}, "run_times": {"this_property": ["r²SCAN DFPT Γ-point phonons, permittivity and Born charges with their ground state (8 atoms, 100 k-points, further k-points of its own for the field's response): 43 s on 16 vCPUs (AMD EPYC).", "r²SCAN DFPT Raman tensors and χ⁽²⁾ with their ground state (8 atoms, 108 k-points, 500-point k-mesh for the density and further k-points of its own for the field's response): 5.3 min on 16 vCPUs (Intel Xeon).", "Together these used 96 vCPU-minutes."]}}